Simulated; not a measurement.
{"formula": "SbSe", "space_group": "Imm2", "property": "Seebeck coefficient against doping and temperature", "of": {"carriers": "electrons"}, "method": {"name": "Boltzmann equation at a constant relaxation time, on HSE06's bands with spin–orbit coupling, as our own script fitted them to its levels and r²SCAN's", "program": "The DFT code and BoltzTraP2 26.3.1", "known_error": "In our tests on five undoped semimetals at 300 K, it had the wrong sign in two, and missed the measured coefficients by 8 to 79 μV/K, while it gave another, Fe₂VAl, a false gap of about 1 eV. In later tests with the DFT code on ScAs and WSi₂, whose bands overlap by over 1 eV, it had the right signs, and missed their small coefficients by up to 7 μV/K. In our tests on 16 doped crystals with gaps under 1 eV in r²SCAN, it missed 66 measured coefficients by 20 μV/K in the median, and nine in ten by under 70."}, "notes": ["BoltzTraP2 interpolated the bands from 769 k-points that symmetry leaves distinct, and misses further points near the edges by about 2 meV.", "Each mass is that of one parabolic band with as many electrons and the same conductivity or Seebeck coefficient. Those are of the electrons alone, and count the undoped crystal's own among them.", "While one sign of carrier conducts, the coefficient depends on how the relaxation time changes with energy, and not on its length. The second set of values has scattering in proportion to the density of states, which in doped crystals missed measurements by more, nearly always falling short, and sometimes had the wrong sign.", "Doping only moves the Fermi level in the static crystal's bands, which is crude at 10²¹ per cm³. Phonon drag and polarons are left out, and whether the crystal can be so doped or so heated isn't calculated."], "caution": "Some of these results are doubtful; see the notes after them.", "values": {"net_doping_per_cm3": [1e+18, 1e+19, 1e+20, 1e+21], "seebeck_coefficient_microvolt_per_K": {"300 K": [53, -110, -114, -27], "600 K": [17, -36, -170, -53], "900 K": [-8, -30, -157, -80]}, "seebeck_coefficient_with_scattering_by_density_of_states_microvolt_per_K": {"300 K": [-17, -74, -39, -11], "600 K": [28, 1, -73, -23], "900 K": [26, 16, -57, -36]}, "seebeck_coefficient_by_axis_microvolt_per_K": {"a": {"300 K": [61, -131, -145, -25], "600 K": [-6, -69, -199, -49], "900 K": [-37, -61, -183, -73]}, "b": {"300 K": [-82, -130, -48, -13], "600 K": [-9, -46, -91, -26], "900 K": [94, 75, -53, -41]}, "c": {"300 K": [68, -91, -84, -33], "600 K": [42, -1, -135, -65], "900 K": [18, 1, -122, -97]}}, "conductivity_over_relaxation_time_1e18_per_ohm_m_s": {"300 K": [1.2, 1.6, 13, 120], "600 K": [5.1, 5.1, 14, 120], "900 K": [11, 11, 17, 120]}, "conductivity_over_relaxation_time_by_axis_1e18_per_ohm_m_s": {"a": {"300 K": [1.3, 1.7, 20, 260], "600 K": [7.3, 7.4, 24, 250], "900 K": [19, 19, 31, 240]}, "b": {"300 K": [0.3, 0.51, 2.3, 5.8], "600 K": [0.84, 0.88, 2.0, 5.7], "900 K": [1.7, 1.7, 2.0, 5.5]}, "c": {"300 K": [2.1, 2.5, 16, 100], "600 K": [7.2, 7.0, 15, 110], "900 K": [14, 14, 18, 110]}}, "undoped_seebeck_coefficient_microvolt_per_K": {"300 K": 77, "600 K": 22, "900 K": -6}, "undoped_seebeck_coefficient_with_scattering_by_density_of_states_microvolt_per_K": {"300 K": -4, "600 K": 31, "900 K": 27}, "undoped_seebeck_coefficient_by_axis_microvolt_per_K": {"a": {"300 K": 88, "600 K": 2, "900 K": -34}, "b": {"300 K": -67, "600 K": -5, "900 K": 97}, "c": {"300 K": 89, "600 K": 47, "900 K": 20}}, "undoped_conductivity_over_relaxation_time_1e18_per_ohm_m_s": {"300 K": 1.2, "600 K": 5.1, "900 K": 11}, "undoped_conductivity_over_relaxation_time_by_axis_1e18_per_ohm_m_s": {"a": {"300 K": 1.3, "600 K": 7.3, "900 K": 19}, "b": {"300 K": 0.29, "600 K": 0.83, "900 K": 1.7}, "c": {"300 K": 2.1, "600 K": 7.2, "900 K": 14}}, "undoped_carriers_of_each_sign_per_cm3": {"300 K": 4.2e+18, "600 K": 1.8e+19, "900 K": 4.1e+19}, "fermi_level_above_the_conduction_band_bottom_eV": {"300 K": [0.01, 0.04, 0.17, 0.45], "600 K": [0.01, 0.03, 0.14, 0.44], "900 K": [0.01, 0.02, 0.1, 0.43]}, "conductivity_mass_in_electron_masses": {"300 K": [0.23, 0.23, 0.22, 0.23], "600 K": [0.22, 0.22, 0.21, 0.23], "900 K": [0.22, 0.22, 0.21, 0.24]}, "seebeck_mass_in_electron_masses": {"300 K": [0.41, 0.45, 0.91, 0.89], "600 K": [0.74, 0.76, 0.91, 0.9], "900 K": [0.88, 0.89, 0.92, 0.93]}, "highest_power_factor_over_relaxation_time_1e10_W_per_m_K2_s": {"300 K": 21, "600 K": 55, "900 K": 89}, "doping_at_that_power_factor_per_cm3": {"300 K": 2e+20, "600 K": 3e+20, "900 K": 4e+20}, "seebeck_coefficient_at_that_power_factor_microvolt_per_K": {"300 K": -89, "600 K": -120, "900 K": -126}, "with_a_coefficient_of_at_least_100_microvolt_per_K": {"highest_power_factor_over_relaxation_time_1e10_W_per_m_K2_s": {"300 K": 20}, "doping_at_that_power_factor_per_cm3": {"300 K": 1e+20}, "seebeck_coefficient_at_that_power_factor_microvolt_per_K": {"300 K": -100}}, "gap_of_these_bands_eV": 0.02}, "structure": {"cell": {"a": 3.934, "b": 14.348, "c": 4.164}, "sites": [["Sb", "4d", 0, 0.103, 0], ["Se", "4d", 0, 0.3623, 0.0863]], "relaxed_in": "r²SCAN+rVV10", "starting_structure": "a calculated one from the Alexandria database"}, "ground_state": {"method": "r²SCAN+rVV10", "program": "dft", "energy_above_hull_meV_per_atom": 93, "magnetic_order": "none"}, "notes_on_the_results": {"notes": ["The bands are r²SCAN's, corrected by a fit to HSE06's own levels at 72 k-points. Near the edges the fit misses a point that is left out of it by about 15 meV, on average.", "The bands have a gap of 0.02 eV, against an overlap of 0.07 eV in r²SCAN with spin–orbit coupling. A narrow gap or an overlap can change much with the method, and these results with it.", "Within 0.3 eV of their bottom, the conduction bands have minima at a point near k = (0.48, 0.46, 0) (4 valleys, in one spin–orbit branch), at a point near k = (0.04, 0.01, 0.53) (2 valleys, in one spin–orbit branch, 0.17 eV higher) and at a point near k = (0.05, 0.47, 0.5) (4 valleys, in one spin–orbit branch, 0.19 eV higher). Here k is in the reciprocal axes of the conventional cell. Valleys with a barrier of under 15 meV between them count as one. Where the coupling parts the spins, a valley that is named for a point may lie beside it.", "If the real crystal has a gap, even HSE06 may leave it too narrow or closed, since the structure was relaxed without one, which can move the bonds that set it.", "The undoped crystal's own electrons and holes change the coefficient by 10 μV/K or more up to 10¹⁹ per cm³ at 300 K, up to 10²⁰ at 600 K and up to 10²⁰ at 900 K, and the second set's often at heavier doping and lower temperature too. Those values, of which some even have their sign reversed, hang on the gap, and on giving electrons and holes the same relaxation time.", "The undoped values hang on the gap, and the coefficient above all on the assumption that electrons and holes have the same relaxation time. At 300 and 900 K the two sets disagree even in its sign, so the bands alone don't settle it.", "The values without an axis are for grains of all orientations side by side. It can conduct under 5% as well along b as it does at best, so the coefficient there is of little use, and a few carriers of the other sign can set it.", "The highest power factor is sought among the dopings of 10¹⁷ to 10²¹ per cm³ that give the coefficient the carriers' own sign, and leave the Fermi level within 0.5 eV of the gap. At 300 K its coefficient is under 100 μV/K in size, so the carriers' own conduction of heat would leave a poor thermoelectric.", "The remaining notes are on the crystal's structure and ground state.", "Another structure of this formula, one built by analogy with a form of BiSe, in space group P-3m1, whose strongest bonds, judged by their lengths, form layers, lies 71 meV per atom below the crystal.", "The ground state's bands, in r²SCAN+rVV10, touch or overlap only slightly, and that functional can close a real gap."]}, "run_times": {"this_property": ["r²SCAN single point, 2 runs (4 atoms): 9 s (72 k-points) and 67 s (1,944 k-points) on 4 vCPUs (Intel Xeon).", "r²SCAN single point with band energies, 3 runs (4 atoms, 392 k-points): from 15 s (bands at 15 k-points) to 59 s (bands at 327 k-points) on 4 vCPUs (Intel Xeon), summing to 1.7 min.", "r²SCAN single point with band energies (4 atoms, 392 k-points, bands at 1,009 k-points): 29 s on 16 vCPUs (Intel Xeon).", "r²SCAN+SOC single point with band energies, 11 runs (4 atoms, 480 k-points): from 6 s (bands at 17 k-points) to 41 s (bands at 135 k-points) on 16 vCPUs, summing to 3.2 min.", "Gaussian-process model of a hybrid's correction to the bands, 4 runs: 3 to 4 s each on 4 vCPUs (AMD EPYC), summing to 13 s.", "HSE06+SOC single point with band energies, 3 runs (4 atoms, 64 k-points, light settings): from 54 s (bands at 21 k-points) to 1.9 min (bands at 17 k-points) on 16 vCPUs (Intel Xeon), summing to 3.9 min.", "BoltzTraP2, band interpolation and Boltzmann transport (4 atoms, 10 bands, 769 irreducible k-points): 43 s on 4 vCPUs (AMD EPYC).", "BoltzTraP2, band interpolation and search for valleys (4 atoms, 10 bands, 769 irreducible k-points): 39 s on 4 vCPUs (AMD EPYC).", "Together these used 2.3 vCPU-hours."]}}